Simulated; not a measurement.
{"formula": "Sr2Ga2O5", "space_group": "Pbca", "property": "surface energy and band edges", "of": {"face": "(0 0 1)", "termination": "Sr, with GaO at 0.19 Å beneath it as cut"}, "method": {"name": "r²SCAN on a slab", "program": "dft"}, "notes": ["The cut isn't flat, but goes round some atoms.", "The cut breaks 15.5 Sr–O (2.48 to 2.69 Å) and 7.7 Ga–O (1.82 to 1.87 Å) bonds per nm², for the two new faces together.", "The slab is bare and stoichiometric. A learned potential (PET-OMat) chose its cut and starting positions, from which r²SCAN relaxed it, with its middle held.", "The remaining notes are on the crystal's structure and ground state.", "The measured crystal that matches it was made under high pressure, and may be only metastable at normal pressure.", "The gap in r²SCAN is typically 20 to 30% too narrow, by our tests."], "caution": "Some of these results are doubtful; see the notes after them.", "values": {"surface_energy_J_per_m2": null, "ionisation_energy_eV": null, "electron_affinity_eV": null}, "structure": {"cell": {"a": 9.647, "b": 10.71, "c": 9.982}, "sites": [["Sr", "8c", 0.0061, 0.2489, 0.0056], ["Sr", "8c", 0.2487, 0.2275, 0.2458], ["Ga", "8c", 0.0378, 0.0303, 0.7361], ["Ga", "8c", 0.2329, 0.5046, 0.9659], ["O", "8c", 0.0106, 0.6925, 0.7334], ["O", "8c", 0.0903, 0.0617, 0.3588], ["O", "8c", 0.1086, 0.5606, 0.3808], ["O", "8c", 0.1927, 0.068, 0.628], ["O", "8c", 0.2434, 0.6742, 0.9869]], "relaxed_in": "r²SCAN", "starting_structure": "a measured one from the Crystallography Open Database", "slab": {"atoms": 216, "thickness_A": 29.9, "surface_cell": {"a": 9.65, "b": 10.71, "gamma": 90.0}}}, "ground_state": {"method": "r²SCAN", "program": "dft", "energy_above_hull_meV_per_atom": 0, "magnetic_order": "none"}, "notes_on_the_results": {"notes": ["More than 3.5 Å below the face, neighbouring atoms move 0.5 Å against each other as the slab relaxes, so it may no longer be a piece of this crystal. So its figures are unreliable, and none is given as a value."], "on_the_method": {"known_error": "None applies, since it gives no value."}}, "run_times": {"this_property": ["The learned potential PET-OMat, first guess at the structure, which DFT may not use (72 atoms): 11 s on 4 vCPUs (Intel Xeon).", "The learned potential PET-OMat, screening and relaxations of candidate slabs, 5 runs: from 9 s (at most 128 atoms) to 8.4 min (at most 200 atoms, 6 faces) on 16 vCPUs, summing to 17 min.", "r²SCAN relaxation in a fixed cell, 7 runs (4 k-points, cell with vacuum): from 40 s (72 atoms, 5 steps) to 4.3 min (216 atoms, 8 steps) on 16 vCPUs (AMD EPYC), summing to 15 min.", "r²SCAN single point, 12 runs: from 18 s (72 atoms, 18 k-points) to 3.5 min (216 atoms, 6 k-points, cell with vacuum) on 16 vCPUs (AMD EPYC), summing to 15 min.", "r²SCAN single point with band energies, 4 runs: from 14 s (72 atoms, 8 k-points, bands at 1 k-point) to 8.1 min (216 atoms, 6 k-points, bands at 12 k-points, cell with vacuum) on 16 vCPUs (AMD EPYC), summing to 20 min.", "HSE06 single point (72 atoms, 4 k-points): 30 s on 32 vCPUs (AMD EPYC).", "HSE06 single point, 2 runs (4 k-points, cell with vacuum): 1.7 min (72 atoms) and 7.2 min (144 atoms) on 16 vCPUs (AMD EPYC).", "Together these used 21 vCPU-hours.", "These runs were for 4 cuts of its faces together."]}}